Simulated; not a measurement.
{"formula": "LaCo6Si6", "space_group": "P6/mmm", "property": "orbital make-up of the electronic states", "method": {"name": "r²SCAN, with Löwdin's projections of the states", "program": "our DFT code", "known_error": "In our tests on 61 crystals, our DFT code and VASP agreed within 0.05 eV on a centre and 1 point on a share nine times in ten, but another choice of orbitals often changes a share by 10 to 60% of itself, and typically moves a centre by 0.1 eV, or by 0.3 for an early metal's d and 0.7 for a metal's p."}, "notes": ["Our DFT code projects the states on free atoms' orbitals, made orthogonal by Löwdin's method, and our own script averages over energy, so counts and shares are approximate.", "A shell's centre is the mean energy of the middle 80% of its filled states, over all its element's atoms, and its marks are the means around their 10% and 90% points. Its count includes its share of the bonds, so a formally empty shell has one too.", "Energies are from the Fermi level, and states are counted down to −12 eV, or −17 for La 5d and Si 3p. A shell may have gaps between its marks, so its centre is a mean and needn't be a level. Weight in a distant band can pull a mark far out, and the centre too.", "Densities of states are of both spins, and are converged to about 5%, except beside narrow peaks and in dips. Those at the Fermi level are averaged over about 0.1 eV, so beside a steep edge they take in its tail.", "The rest of the states lies in shells that aren't named, such as most elements' outer s, or in no orbital, as between the atoms. Most metals' empty p shells aren't projected on, so their neighbours' counts and shares take in part of that weight.", "The d shell of La is wide enough to take in part of the neighbours' states, so its weight in the filled states and at the Fermi level can be too high.", "The f shell of La is empty in the free atom, so its count is mixed in from other states, and its weight in the filled states and at the Fermi level depends much on the projection.", "The remaining notes are on the crystal's structure and ground state.", "r²SCAN puts the magnetic metals Cr, Fe and Co too low in energy beside many of their compounds, so one that has been made can seem unstable, most of all where that element is among its competing phases."], "values": {"filled_shells": {"La 5d": {"electrons_per_atom": 2.9, "centre_eV": -4.17, "lower_mark_eV": -8.8, "upper_mark_eV": -1.2}, "La 4f": {"electrons_per_atom": 0.3, "centre_eV": -2.4, "lower_mark_eV": -5.6, "upper_mark_eV": -0.5}, "Co 3d": {"electrons_per_atom": 8.0, "centre_eV": -1.89, "lower_mark_eV": -4.1, "upper_mark_eV": -0.5}, "Si 3p": {"electrons_per_atom": 2.8, "centre_eV": -4.24, "lower_mark_eV": -9.2, "upper_mark_eV": -1.5}}, "states_at_the_fermi_level_per_eV_per_atom": 0.34, "mean_states_per_eV_per_atom_in_ranges_from_the_fermi_level": {"−1.5 to 0 eV": 1.15, "−0.3 to 0 eV": 0.61, "0 to 0.3 eV": 0.31, "0 to 1.5 eV": 0.52}, "shares_at_the_fermi_level_percent": {"Co 3d": 68, "Si 3p": 19, "La 5d": 6, "La 4f": 1, "the rest": 7}, "states_at_the_fermi_level_per_eV_per_atom_of_its_element": {"La 5d": 0.24, "La 4f": 0.035, "Co 3d": 0.49, "Si 3p": 0.14}}, "structure": {"cell": {"a": 4.97, "c": 7.651}, "sites": [["La", "1a", 0, 0, 0], ["Co", "6i", 0.5, 0, 0.2567], ["Si", "2c", "1/3", "2/3", 0], ["Si", "2d", "1/3", "2/3", 0.5], ["Si", "2e", 0, 0, 0.3524]], "relaxed_in": "r²SCAN", "starting_structure": "a guess, made by putting other elements into a known structure and scaling its cell"}, "ground_state": {"method": "r²SCAN", "program": "our DFT code", "energy_above_hull_meV_per_atom": 259, "magnetic_order": "none"}, "notes_on_the_results": {"notes": ["Within 1.5 eV of the Fermi level the density of states, per eV and atom and averaged over about 0.1 eV, is highest (2.15) at −0.75 eV. It stays above half of that from −1.03 to −0.48 eV. Within 1.5 eV of the Fermi level it is lowest (0.21) at the upper end of that range."]}, "run_times": {"this_property": ["Our DFT code, r²SCAN single point with density of states (13 atoms, 320 k-points, 2,025-point k-mesh for the density of states): 14 s on 16 vCPUs (AMD EPYC)."]}}